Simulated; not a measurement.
{"subject": "A step of wet etching: the Si–C bond of SiF₃–C₂H₅, attacked in water by OH⁻, with 3 further water molecules", "context": "The cluster is a free molecule that stands for one site of a low-k film, as made or after a plasma, with no lattice to hold it. The etchant is met in TMAH, KOH and ammonia baths. Clusters and etchants are crossed systematically, so this needn't be a workable etch, and one step's rate isn't a film's etch rate.", "cluster_smiles": "C[CH2:2][Si:1](F)(F)F", "etchant_smiles": "[OH-:3]", "numbered_atoms": "1 is the centre, 2 leaves it, and 3 or an atom like it attacks. Protons on N, O, S and halogens are free to move, so the names are of the starting forms.", "total_charge": -1, "method": {"search": "A learned potential (OrbMol-v2), with a correction for the solvent that we fitted to DFT, searched at random for the complexes, intermediates and saddles, with protons passing directly or by way of the other molecules. It kept only paths on which the named etchant breaks the named bond, though a water may bind the centre too, and which leave the cluster's other bonds whole. So an attack by another of the molecules, on another bond or on a capping group may be faster. Most of that search ran on a quicker network that we taught to copy the potential, which then refined the lowest. All structures are closed shells, so no path by way of radicals, or of the solid's own electrons and holes, was searched.", "structures_and_vibrations": "B3LYP-D4 in PySCF, in a C-PCM continuum of water with SMD's radii (but at least 2 Å for metals), then converged the lowest candidates, followed each saddle downhill to both its ends by relaxations in short steps, and gave the vibrations, by differences of its forces. Its basis is def2-SVP on H to F, and def2-TZVP on heavier atoms without the main groups' f functions, with diffuse functions on N, chalcogens and halogens. Every structure, vibration and energy here is from DFT or beyond. ", "energies": "Final energies are single points by PySCF, in the def2-TZVPD basis with density fitting, in SMD's continuum of water at 25 °C, with SMD18's radii for Br and I and at least 2 Å for each metal. Elements past Kr have def2's scalar-relativistic core potentials, and there is no other relativity, no spin–orbit coupling and no counterpoise correction. The second continuum is C-PCM, with 1.2 times the van der Waals radii (1.32 Å for H, and at least 2.4 Å for metals) and no surface tensions. The values in a vacuum are on the same structures. There most ions with two or more negative charges don't bind their last electrons, which only the basis holds in. CCSD(T) is a composite estimate of its basis limit in a vacuum, with ωB97M-V's solvation energy added: Hartree–Fock in quadruple zeta, MP2's correlation extrapolated from triple and quadruple zeta (both by PySCF), and Psi4's DLPNO-CCSD(T) less its local MP2 in triple zeta, with its normal cut-offs, but for a tight one on pairs and looser ones on triples. The bases are jun-cc-pV(n+d)Z for H, B to F and Al to Cl, cc-pwCVnZ for the d block, and aug-cc-pwCVnZ less its highest diffuse shell for the heavier p block, with core potentials from Cu on. The d block's outer cores and the heavier p block's d shells are correlated, and other cores are frozen. On 14 small reactions of ours, the local approximation was 0.014 eV (0.6% of their mean size) from canonical CCSD(T) on average, and at most 0.04 eV (3%), and bound every complex a little too weakly.", "charges_and_bond_orders": "Charges, Wiberg's bond orders (both in intrinsic atomic orbitals) and frontier levels are ωB97M-V's in SMD. Atoms are numbered by their lines in that point's own structure, and angles are in degrees.", "free_energies": "A free energy adds to each method's energy the zero-point and thermal terms of a rigid rotor and harmonic oscillator, with Grimme's free-rotor entropy for soft modes, at 1 mol/L. Each state is the lowest arrangement that was found for it, with no symmetry number or entropy of conformers, so values are for one bond. Changes of conformer and of hydrogen bonds, the moves of protons away from an intermediate's centre or within the reactants' and products' complexes, and a metal's uptake of water are all taken to be fast.", "barriers_and_rates": "The barrier is the largest rise in free energy along the path, from the separate reactants, their complex, or any intermediate that is reached before that rise's top. B3LYP-D4, with estimated thermal terms, judges which minima off the path are so reached. But where such a minimum seemed deep enough to raise the barrier, and its way in lay within about 30 kJ/mol of that top, ωB97M-V at 25 °C settles it for all methods. Every method's barrier is along the path that is lowest by ωB97M-V, which needn't be its own lowest. Rates are Eyring's, with no tunnelling or recrossing. The continuum is that of pure water at 25 °C at every temperature, which is a rough stand-in for a hot or concentrated bath, and its own entropy is counted in the energy. Bringing molecules together costs a gas's entropy here, so a barrier from the separate reactants probably grows too fast with temperature, by roughly 15 kJ/mol in 100 K, and these rates give no reliable activation energy."}, "known_errors": "These calculations missed their check against measurements, in every method. On 31 measured rates of molecules in water, ωB97M-V's barriers are 13 kJ/mol (17%) off on average, which is over a hundredfold in rate. It orders 49 of 53 clearly different pairs of molecules' rates rightly, but its differences are about as far off as the measured ones are large. Against 19 etch rates of Si, Ge and their compounds, each taken as one site's barrier, it's 27 kJ/mol (30%) off, and orders only 16 of 21 clear pairs rightly, so it doesn't predict selectivities. Its 22 activation energies are 30 kJ/mol (51%) too low on average. No molecule tested an oxidation, fluoride's attack on Si, or any bond of Si or Ge but Si–O, and nothing tested HfO₂, ZrO₂, a low-k film or any III–V compound but AlN. Water's own path also runs in such a bath, so a barrier above water's doesn't mean that this etchant slows the step. In our own tests, three new searches in place of the one, with an earlier and less thorough way of following them up, moved 102 barriers by 4 kJ/mol (6%) on average, 13 of them by over 10, and by at most 26. Converging and vibrating the structures again in a triple-zeta basis on every atom moved 21 smaller cases' barriers by 1.2 kJ/mol (1.4%) on average, and by at most 4. The forces leave out the grid's response. Adding it, on a finer grid, moved 34 structures' free energies by 0.3 kJ/mol on average (0.4% of a typical barrier), and by at most 3.", "separate_reactants": {"about": "The zero of every level is the cluster alone at 1 mol/L, and the etchant together with its waters at 1 mol/L, each in the continuum.", "cluster": {"centre": "Si3", "centre's_charge": 2.03, "centre's_neighbours": [{"atoms": "Si3–C2", "group": "CH₂(C), which leaves", "length_ang": 1.823, "bond_order": 0.83, "charge": -0.77}, {"atoms": "Si3–F4", "group": "F", "length_ang": 1.6, "bond_order": 0.65, "charge": -0.57, "hydrogen_bonds_accepted": 0, "angle_from_the_leaving_atom": 113}, {"atoms": "Si3–F5", "group": "F", "length_ang": 1.6, "bond_order": 0.65, "charge": -0.57, "hydrogen_bonds_accepted": 0, "angle_from_the_leaving_atom": 114}, {"atoms": "Si3–F6", "group": "F", "length_ang": 1.599, "bond_order": 0.66, "charge": -0.57, "hydrogen_bonds_accepted": 0, "angle_from_the_leaving_atom": 113}], "highest_filled_eV": -11.479, "lowest_empty_eV": 0.902}, "etchant_with_its_waters": {"molecules": "OH⁻ + 3 H₂O", "highest_filled_eV": -9.85}}, "mechanism": "associative: the centre takes a new group, and the bond breaks afterwards", "lowest_path_found": [{"point": "the reactants' complex", "molecules": "SiC₂H₅F₃ + OH⁻ + 3 H₂O", "free_energy_at_25_C_kJ_per_mol": {"ωB97M-V": 33.8, "PBE0-D3(BJ)": 35.5, "r²SCAN-D4": 32.0, "LC-ωPBE-D3(BJ)": 37.6, "CCSD(T)": 36.2, "ωB97M-V in C-PCM": 38.9}, "energy_without_thermal_terms_by_ωB97M-V_kJ_per_mol": -20.7, "centre": "Si3", "centre's_charge": 2.01, "centre's_neighbours": [{"atoms": "Si3–C2", "group": "CH₂(C), which leaves", "length_ang": 1.824, "bond_order": 0.83, "charge": -0.77}, {"atoms": "Si3–F4", "group": "F", "length_ang": 1.598, "bond_order": 0.66, "charge": -0.57, "hydrogen_bonds_accepted": 0, "angle_from_the_leaving_atom": 115}, {"atoms": "Si3–F5", "group": "F", "length_ang": 1.605, "bond_order": 0.65, "charge": -0.58, "hydrogen_bonds_accepted": 0, "angle_from_the_leaving_atom": 111}, {"atoms": "Si3–F6", "group": "F", "length_ang": 1.602, "bond_order": 0.65, "charge": -0.57, "hydrogen_bonds_accepted": 0, "angle_from_the_leaving_atom": 115}]}, {"point": "saddle 1", "what": "Between the two ends of its descents, Si3–O8 forms and H17 moves from O8 to O7.", "unstable_mode_per_cm": "32i", "that_mode_mostly_changes": ["Si3–O8"], "free_energy_at_25_C_kJ_per_mol": {"ωB97M-V": 35.7, "PBE0-D3(BJ)": 38.8, "r²SCAN-D4": 34.1, "LC-ωPBE-D3(BJ)": 39.7, "CCSD(T)": 38.0, "ωB97M-V in C-PCM": 39.0}, "energy_without_thermal_terms_by_ωB97M-V_kJ_per_mol": -17.9, "centre": "Si3", "centre's_charge": 2.0, "centre's_neighbours": [{"atoms": "Si3–C2", "group": "CH₂(C), which leaves", "length_ang": 1.828, "bond_order": 0.82, "charge": -0.76}, {"atoms": "Si3–F4", "group": "F", "length_ang": 1.599, "bond_order": 0.66, "charge": -0.57, "hydrogen_bonds_accepted": 0, "angle_from_the_leaving_atom": 116}, {"atoms": "Si3–F5", "group": "F", "length_ang": 1.6, "bond_order": 0.65, "charge": -0.57, "hydrogen_bonds_accepted": 0, "angle_from_the_leaving_atom": 116}, {"atoms": "Si3–F6", "group": "F", "length_ang": 1.612, "bond_order": 0.63, "charge": -0.58, "hydrogen_bonds_accepted": 0, "angle_from_the_leaving_atom": 109}, {"atoms": "Si3–O8", "group": "OH₂", "length_ang": 3.021, "bond_order": 0.06, "charge": -0.86, "hydrogen_bonds_accepted": 0, "angle_from_the_leaving_atom": 80}]}, {"point": "intermediate 1", "what": "an adduct", "molecules": "SiC₂H₆OF₃⁻ + 3 H₂O", "free_energy_at_25_C_kJ_per_mol": {"ωB97M-V": -46.0, "PBE0-D3(BJ)": -36.3, "r²SCAN-D4": -39.5, "LC-ωPBE-D3(BJ)": -41.4, "CCSD(T)": -42.4, "ωB97M-V in C-PCM": -50.3}, "energy_without_thermal_terms_by_ωB97M-V_kJ_per_mol": -119.5, "centre": "Si3", "centre's_charge": 1.91, "centre's_neighbours": [{"atoms": "Si3–C2", "group": "CH₂(C), which leaves", "length_ang": 1.875, "bond_order": 0.75, "charge": -0.74}, {"atoms": "Si3–F4", "group": "F", "length_ang": 1.746, "bond_order": 0.46, "charge": -0.64, "hydrogen_bonds_accepted": 1, "angle_from_the_leaving_atom": 94}, {"atoms": "Si3–F5", "group": "F", "length_ang": 1.653, "bond_order": 0.59, "charge": -0.61, "hydrogen_bonds_accepted": 0, "angle_from_the_leaving_atom": 119}, {"atoms": "Si3–F6", "group": "F", "length_ang": 1.737, "bond_order": 0.48, "charge": -0.67, "hydrogen_bonds_accepted": 0, "angle_from_the_leaving_atom": 94}, {"atoms": "Si3–O7", "group": "OH", "length_ang": 1.691, "bond_order": 0.68, "charge": -0.88, "hydrogen_bonds_accepted": 1, "angle_from_the_leaving_atom": 123}]}, {"point": "saddle 2", "what": "Between the two ends of its descents, Si3–O7 forms, Si3–C2 breaks and H16 moves from O7 to C2.", "unstable_mode_per_cm": "1481i", "that_mode_mostly_changes": ["C2–H16", "O7–H16"], "free_energy_at_25_C_kJ_per_mol": {"ωB97M-V": 95.1, "PBE0-D3(BJ)": 101.2, "r²SCAN-D4": 84.8, "LC-ωPBE-D3(BJ)": 100.0, "CCSD(T)": 107.3, "ωB97M-V in C-PCM": 88.9}, "energy_without_thermal_terms_by_ωB97M-V_kJ_per_mol": 22.9, "centre": "Si3", "centre's_charge": 1.93, "centre's_neighbours": [{"atoms": "Si3–C2", "group": "CH₂(C), which leaves", "length_ang": 2.21, "bond_order": 0.36, "charge": -0.71}, {"atoms": "Si3–F4", "group": "F", "length_ang": 1.686, "bond_order": 0.53, "charge": -0.64, "hydrogen_bonds_accepted": 0, "angle_from_the_leaving_atom": 89}, {"atoms": "Si3–F5", "group": "F", "length_ang": 1.695, "bond_order": 0.5, "charge": -0.65, "hydrogen_bonds_accepted": 0, "angle_from_the_leaving_atom": 87}, {"atoms": "Si3–F6", "group": "F", "length_ang": 1.694, "bond_order": 0.51, "charge": -0.65, "hydrogen_bonds_accepted": 0, "angle_from_the_leaving_atom": 90}, {"atoms": "Si3–O7", "group": "OH₂", "length_ang": 1.872, "bond_order": 0.41, "charge": -0.84, "hydrogen_bonds_accepted": 0, "angle_from_the_leaving_atom": 78}, {"atoms": "Si3–O8", "group": "OH", "length_ang": 1.728, "bond_order": 0.61, "charge": -0.89, "hydrogen_bonds_accepted": 1, "angle_from_the_leaving_atom": 173}], "other_changing_bonds": [{"atoms": "C2–H16", "length_ang": 1.422, "bond_order": 0.34}, {"atoms": "O7–H16", "length_ang": 1.209, "bond_order": 0.41}]}, {"point": "the products' complex", "molecules": "SiH₂O₂F₃⁻ + C₂H₆ + 2 H₂O", "free_energy_at_25_C_kJ_per_mol": {"ωB97M-V": -153.1, "PBE0-D3(BJ)": -136.9, "r²SCAN-D4": -150.0, "LC-ωPBE-D3(BJ)": -145.4, "CCSD(T)": -152.8, "ωB97M-V in C-PCM": -155.1}, "energy_without_thermal_terms_by_ωB97M-V_kJ_per_mol": -226.6, "centre": "Si3", "centre's_charge": 2.0, "centre's_neighbours": [{"atoms": "Si3–C2", "group": "CH₃(C), which leaves", "length_ang": 4.124, "bond_order": 0, "charge": -0.47}, {"atoms": "Si3–F4", "group": "F", "length_ang": 1.643, "bond_order": 0.58, "charge": -0.61, "hydrogen_bonds_accepted": 0}, {"atoms": "Si3–F5", "group": "F", "length_ang": 1.723, "bond_order": 0.48, "charge": -0.63, "hydrogen_bonds_accepted": 1}, {"atoms": "Si3–F6", "group": "F", "length_ang": 1.701, "bond_order": 0.5, "charge": -0.66, "hydrogen_bonds_accepted": 0}, {"atoms": "Si3–O8", "group": "OH", "length_ang": 1.665, "bond_order": 0.71, "charge": -0.92, "hydrogen_bonds_accepted": 0}, {"atoms": "Si3–O9", "group": "OH", "length_ang": 1.676, "bond_order": 0.68, "charge": -0.89, "hydrogen_bonds_accepted": 1}]}], "barrier": {"at_25_C_kJ_per_mol": {"ωB97M-V": 141.2, "PBE0-D3(BJ)": 137.5, "r²SCAN-D4": 124.3, "LC-ωPBE-D3(BJ)": 141.3, "CCSD(T)": 149.6, "ωB97M-V in C-PCM": 139.2}, "range_over_the_methods_kJ_per_mol": 25.3, "that_range_as_percent_of_ωB97M-V's_barrier": 18, "by_ωB97M-V_it_runs": "from intermediate 1 to saddle 2", "its_parts_by_ωB97M-V_kJ_per_mol": {"energy_in_a_vacuum": 154.2, "the_continuum": -11.8, "zero_point_energy": -9.2, "thermal_enthalpy": -5.0, "minus_T_times_entropy": 12.9}, "the_same_rise_by_the_structures'_B3LYP-D4_kJ_per_mol": 156.7}, "rates": [{"celsius": 25, "barrier_by_ωB97M-V_kJ_per_mol": 141.2, "log10_of_the_rate_per_second_with_1_mol_per_L_of_etchant": {"ωB97M-V": -11.9, "PBE0-D3(BJ)": -11.3, "r²SCAN-D4": -9.0, "LC-ωPBE-D3(BJ)": -12.0, "CCSD(T)": -13.4, "ωB97M-V in C-PCM": -11.6}, "log10_of_the_dilute_rate_constant_from_the_separate_reactants_by_ωB97M-V_L_per_mol_s": -3.9}, {"celsius": 80, "barrier_by_ωB97M-V_kJ_per_mol": 143.0, "log10_of_the_rate_per_second_with_1_mol_per_L_of_etchant": {"ωB97M-V": -8.3, "PBE0-D3(BJ)": -7.7, "r²SCAN-D4": -5.8, "LC-ωPBE-D3(BJ)": -8.3, "CCSD(T)": -9.5, "ωB97M-V in C-PCM": -8.0}}], "another_path": {"mechanism": "associative: the centre takes a new group, and the bond breaks afterwards", "points": ["the reactants' complex", "saddle 1", "intermediate 1", {"point": "saddle 3", "what": "Between the two ends of its descents, Si3–O8 forms.", "unstable_mode_per_cm": "45i", "that_mode_mostly_changes": ["Si3–O8"], "free_energy_at_25_C_kJ_per_mol": {"ωB97M-V": 0.6, "PBE0-D3(BJ)": 16.2, "r²SCAN-D4": 7.0, "LC-ωPBE-D3(BJ)": 9.7, "CCSD(T)": 9.5, "ωB97M-V in C-PCM": -6.5}, "energy_without_thermal_terms_by_ωB97M-V_kJ_per_mol": -76.8, "centre": "Si3", "centre's_charge": 1.86, "centre's_neighbours": [{"atoms": "Si3–C2", "group": "CH₂(C), which leaves", "length_ang": 1.907, "bond_order": 0.72, "charge": -0.72}, {"atoms": "Si3–F4", "group": "F", "length_ang": 1.713, "bond_order": 0.51, "charge": -0.65, "hydrogen_bonds_accepted": 0, "angle_from_the_leaving_atom": 94}, {"atoms": "Si3–F5", "group": "F", "length_ang": 1.679, "bond_order": 0.54, "charge": -0.64, "hydrogen_bonds_accepted": 0, "angle_from_the_leaving_atom": 101}, {"atoms": "Si3–F6", "group": "F", "length_ang": 1.713, "bond_order": 0.52, "charge": -0.64, "hydrogen_bonds_accepted": 0, "angle_from_the_leaving_atom": 163}, {"atoms": "Si3–O8", "group": "OH₂", "length_ang": 2.469, "bond_order": 0.15, "charge": -0.77, "hydrogen_bonds_accepted": 0, "angle_from_the_leaving_atom": 86}, {"atoms": "Si3–O9", "group": "OH", "length_ang": 1.757, "bond_order": 0.58, "charge": -0.9, "hydrogen_bonds_accepted": 1, "angle_from_the_leaving_atom": 90}]}, {"point": "intermediate 2", "what": "an adduct", "molecules": "SiC₂H₈O₂F₃⁻ + 2 H₂O", "free_energy_at_25_C_kJ_per_mol": {"ωB97M-V": 0.0, "PBE0-D3(BJ)": 16.0, "r²SCAN-D4": 6.2, "LC-ωPBE-D3(BJ)": 8.6, "CCSD(T)": 9.8, "ωB97M-V in C-PCM": -7.0}, "energy_without_thermal_terms_by_ωB97M-V_kJ_per_mol": -78.1, "centre": "Si3", "centre's_charge": 1.85, "centre's_neighbours": [{"atoms": "Si3–C2", "group": "CH₂(C), which leaves", "length_ang": 1.912, "bond_order": 0.71, "charge": -0.71}, {"atoms": "Si3–F4", "group": "F", "length_ang": 1.696, "bond_order": 0.52, "charge": -0.65, "hydrogen_bonds_accepted": 0, "angle_from_the_leaving_atom": 99}, {"atoms": "Si3–F5", "group": "F", "length_ang": 1.718, "bond_order": 0.5, "charge": -0.66, "hydrogen_bonds_accepted": 0, "angle_from_the_leaving_atom": 95}, {"atoms": "Si3–F6", "group": "F", "length_ang": 1.725, "bond_order": 0.51, "charge": -0.65, "hydrogen_bonds_accepted": 0, "angle_from_the_leaving_atom": 167}, {"atoms": "Si3–O8", "group": "OH₂", "length_ang": 2.223, "bond_order": 0.23, "charge": -0.73, "hydrogen_bonds_accepted": 0, "angle_from_the_leaving_atom": 87}, {"atoms": "Si3–O10", "group": "OH", "length_ang": 1.766, "bond_order": 0.57, "charge": -0.9, "hydrogen_bonds_accepted": 1, "angle_from_the_leaving_atom": 90}]}, {"point": "saddle 4", "what": "Between the two ends of its descents, Si3–C2 breaks and H16 moves from O7 to C2.", "unstable_mode_per_cm": "1490i", "that_mode_mostly_changes": ["C2–H16", "O7–H16"], "free_energy_at_25_C_kJ_per_mol": {"ωB97M-V": 100.7, "PBE0-D3(BJ)": 105.8, "r²SCAN-D4": 90.7, "LC-ωPBE-D3(BJ)": 104.8, "CCSD(T)": 112.2, "ωB97M-V in C-PCM": 94.0}, "energy_without_thermal_terms_by_ωB97M-V_kJ_per_mol": 30.1, "centre": "Si3", "centre's_charge": 1.93, "centre's_neighbours": [{"atoms": "Si3–C2", "group": "CH₂(C), which leaves", "length_ang": 2.2, "bond_order": 0.35, "charge": -0.72}, {"atoms": "Si3–F4", "group": "F", "length_ang": 1.69, "bond_order": 0.52, "charge": -0.64, "hydrogen_bonds_accepted": 0, "angle_from_the_leaving_atom": 91}, {"atoms": "Si3–F5", "group": "F", "length_ang": 1.686, "bond_order": 0.53, "charge": -0.64, "hydrogen_bonds_accepted": 0, "angle_from_the_leaving_atom": 172}, {"atoms": "Si3–F6", "group": "F", "length_ang": 1.701, "bond_order": 0.51, "charge": -0.65, "hydrogen_bonds_accepted": 0, "angle_from_the_leaving_atom": 85}, {"atoms": "Si3–O7", "group": "OH₂", "length_ang": 1.856, "bond_order": 0.42, "charge": -0.83, "hydrogen_bonds_accepted": 0, "angle_from_the_leaving_atom": 79}, {"atoms": "Si3–O10", "group": "OH", "length_ang": 1.741, "bond_order": 0.58, "charge": -0.9, "hydrogen_bonds_accepted": 1, "angle_from_the_leaving_atom": 92}], "other_changing_bonds": [{"atoms": "C2–H16", "length_ang": 1.437, "bond_order": 0.34}, {"atoms": "O7–H16", "length_ang": 1.204, "bond_order": 0.42}]}, "the products' complex"], "barrier_at_25_C_kJ_per_mol": {"ωB97M-V": 146.7, "PBE0-D3(BJ)": 142.2, "r²SCAN-D4": 130.1, "LC-ωPBE-D3(BJ)": 146.1, "CCSD(T)": 154.6, "ωB97M-V in C-PCM": 144.3}}, "net_reaction": {"about": "That bond's reaction with the neutral reagent, between separate molecules in the continuum with no explicit water, each at 1 mol/L but for water, which is pure. Against eight measured equilibria, ωB97M-V's net reactions are 28 kJ/mol (109%) too favourable for the four in which HF replaces a borate's OH, and 6 (47%) off on average for the rest.", "smiles": "CC[Si](F)(F)F + O >> CC + O[Si](F)(F)F", "free_energy_at_25_C_kJ_per_mol": {"ωB97M-V": -89.5, "PBE0-D3(BJ)": -84.6, "r²SCAN-D4": -95.1, "LC-ωPBE-D3(BJ)": -84.1, "CCSD(T)": -93.3, "ωB97M-V in C-PCM": -96.9}, "energy_without_thermal_terms_by_ωB97M-V_kJ_per_mol": -77.5}, "starts_in_the_search": 8281, "series": ["SiF₃ bound to an organic group, in which what changes is the group that leaves", "SiF₃–C₂H₅ with each etchant"], "structures_ang": {"the separate cluster": ["C 1.249 0.736 0.017", "C -0.273 0.627 -0.190", "Si -0.954 -1.040 0.101", "F -0.321 -2.160 -0.850", "F -0.717 -1.578 1.589", "F -2.534 -1.128 -0.132", "H 1.799 0.067 -0.662", "H 1.586 1.765 -0.180", "H 1.536 0.480 1.049", "H -0.554 0.911 -1.220", "H -0.815 1.319 0.478"], "the reactants' complex": ["C 0.965 -1.416 -1.168", "C 0.880 -1.357 0.369", "Si 2.000 -0.132 1.125", "F 1.972 -0.087 2.722", "F 3.535 -0.444 0.771", "F 1.801 1.377 0.624", "O -0.922 1.038 2.193", "O -0.168 2.296 -1.575", "O -2.685 -1.299 -0.926", "O -2.021 1.107 -0.169", "H 0.651 -0.466 -1.624", "H 1.987 -1.637 -1.512", "H 0.306 -2.209 -1.553", "H -0.145 -1.130 0.700", "H 1.145 -2.332 0.815", "H -0.477 1.889 2.304", "H 0.633 2.166 -1.048", "H -0.899 1.839 -1.033", "H -1.957 -1.598 -1.490", "H -2.423 -0.357 -0.642", "H -2.814 1.662 -0.158", "H -1.361 1.092 1.277"], "saddle 1": ["C -1.830 -1.095 -0.844", "C -0.625 -1.847 -0.249", "Si -0.627 -1.880 1.578", "F 0.617 -2.599 2.279", "F -0.868 -0.480 2.314", "F -1.878 -2.758 2.090", "O 0.558 1.747 -0.168", "O 1.805 -0.155 1.096", "O 0.734 0.840 -2.604", "O 1.848 3.941 0.371", "H -1.822 -0.033 -0.553", "H -1.804 -1.141 -1.943", "H -2.787 -1.528 -0.513", "H -0.629 -2.904 -0.573", "H 0.323 -1.415 -0.597", "H -0.368 1.775 0.111", "H 1.308 0.604 0.633", "H 1.986 0.174 1.988", "H 0.450 -0.085 -2.565", "H 0.638 1.180 -1.649", "H 1.312 3.102 0.150", "H 1.658 4.557 -0.351"], "intermediate 1": ["C 0.775 1.619 -0.655", "C 1.789 0.820 0.183", "Si 1.003 0.016 1.684", "F 0.712 -1.498 0.863", "F 1.971 -0.810 2.738", "F 1.198 1.428 2.678", "O -0.662 0.068 1.974", "O 0.558 -2.101 -1.819", "O -2.650 -0.646 0.268", "O -1.849 -0.761 -2.345", "H 0.291 2.412 -0.061", "H 1.257 2.104 -1.520", "H -0.026 0.972 -1.046", "H 2.262 0.049 -0.447", "H 2.595 1.492 0.522", "H -1.910 -0.424 0.889", "H -0.932 0.837 2.497", "H -0.269 -1.634 -2.073", "H 0.662 -1.884 -0.870", "H -2.967 -1.516 0.556", "H -2.150 -0.693 -1.404", "H -1.658 0.151 -2.610"], "saddle 2": ["C 0.316 -0.898 -3.089", "C -0.498 -0.222 -1.985", "Si 0.666 0.540 -0.268", "F 1.178 1.828 -1.229", "F -0.736 1.374 0.192", "F 1.997 -0.388 -0.757", "O -0.057 -1.041 0.424", "O 1.441 1.045 1.192", "O -1.885 -0.621 2.458", "O 0.032 1.039 3.470", "H 1.232 -0.332 -3.319", "H 0.633 -1.913 -2.793", "H -0.254 -0.996 -4.029", "H -1.483 -0.730 -1.897", "H -0.789 0.800 -2.269", "H -0.431 -0.847 -0.709", "H -0.263 1.948 3.628", "H 2.318 0.653 1.305", "H -0.780 -0.907 1.086", "H -1.257 -0.014 2.927", "H 0.575 1.082 2.634", "H -1.956 -1.401 3.028"], "the products' complex": ["C -0.035 -1.994 0.835", "C 0.283 -2.229 -0.640", "Si 1.409 1.735 -0.478", "F 2.018 3.225 -0.807", "F 0.331 2.466 0.650", "F 2.476 1.055 -1.615", "O -2.423 0.364 -0.593", "O 2.132 0.839 0.726", "O 0.078 1.228 -1.361", "O -1.887 1.413 1.960", "H -0.927 -2.560 1.151", "H -0.230 -0.930 1.039", "H 0.802 -2.306 1.482", "H 1.173 -1.661 -0.955", "H 0.480 -3.294 -0.846", "H 1.744 0.975 1.602", "H -2.380 -0.603 -0.619", "H -2.218 0.971 1.147", "H -1.065 1.832 1.641", "H 0.315 0.730 -2.157", "H -0.552 -1.916 -1.287", "H -1.524 0.660 -0.876"], "saddle 3": ["C 0.283 2.145 1.545", "C -0.206 1.119 0.518", "Si -0.977 -0.505 1.156", "F -0.196 -0.413 2.678", "F -2.451 0.040 1.743", "F -1.249 -2.152 1.543", "O 1.966 -1.021 -2.027", "O 1.180 -1.553 0.568", "O -1.503 -0.902 -0.473", "O -0.505 -0.203 -2.823", "H -0.502 2.399 2.278", "H 0.595 3.089 1.064", "H 1.146 1.771 2.117", "H -0.988 1.582 -0.112", "H 0.613 0.878 -0.180", "H 1.467 -1.379 -0.362", "H 2.586 -0.276 -2.034", "H 1.006 -2.505 0.603", "H -0.914 -0.414 -1.932", "H -1.865 -1.797 -0.545", "H -0.607 0.754 -2.931", "H 1.120 -0.656 -2.395"], "intermediate 2": ["C 0.389 -1.735 -1.993", "C 0.262 -1.144 -0.585", "Si 1.525 0.180 -0.029", "F 2.816 -0.833 0.397", "F 2.160 0.442 -1.603", "F 2.374 1.612 0.421", "O -2.459 1.403 0.293", "O 0.057 1.713 -0.690", "O -1.700 -0.263 2.300", "O 0.788 0.221 1.575", "H 1.390 -2.162 -2.170", "H -0.345 -2.542 -2.170", "H 0.226 -0.971 -2.771", "H 0.342 -1.959 0.158", "H -0.757 -0.744 -0.452", "H -2.838 2.205 0.682", "H 0.384 2.580 -0.406", "H -0.855 1.631 -0.302", "H -1.899 -1.190 2.102", "H -0.739 -0.137 2.036", "H -2.295 0.793 1.058", "H 1.174 0.900 2.146"], "saddle 4": ["C 1.232 1.663 -1.411", "C 1.865 0.408 -0.809", "Si 0.530 -1.287 -0.379", "F 0.546 -1.762 -2.001", "F -0.384 -2.597 0.161", "F 1.961 -2.158 -0.080", "O 0.737 -0.553 1.313", "O -3.079 -0.594 0.862", "O -1.370 0.718 2.547", "O -0.884 -0.300 -0.620", "H 0.527 1.413 -2.220", "H 1.985 2.350 -1.837", "H 0.663 2.231 -0.656", "H 2.380 -0.183 -1.581", "H 2.703 0.699 -0.139", "H 1.329 0.092 0.487", "H -0.035 -0.063 1.695", "H -2.111 0.277 2.063", "H -1.427 0.386 3.456", "H -2.307 -0.527 0.231", "H -3.774 -0.041 0.475", "H -1.085 -0.171 -1.557"]}, "run_times": ["search by a learned potential (OrbMol-v2) plus a model of solvation, 3 runs (11 to 22 atoms): 17 to 1,432 s each on 16 vCPUs (AMD EPYC).", "convergence of saddles, with the descents to their ends, by B3LYP-D4 in C-PCM water, in PySCF, 4 runs (22 atoms): 331 to 1,015 s each on 8 vCPUs (AMD EPYC, Intel Xeon).", "relaxation of the lowest candidates by B3LYP-D4 in C-PCM water, in PySCF, 4 runs (22 atoms): 235 to 313 s each on 8 vCPUs (AMD EPYC, Intel Xeon).", "vibrations by B3LYP-D4 in C-PCM water, in PySCF, 8 runs (22 atoms): 298 to 478 s each on 16 vCPUs (AMD EPYC, Intel Xeon).", "def2-TZVPD single points in PySCF, in four functionals in SMD water, and in ωB97M-V also in C-PCM and a vacuum, 14 runs (3 to 22 atoms): 18 to 740 s each on 4 vCPUs (AMD EPYC, Intel Xeon).", "relaxation of the lowest candidates by B3LYP-D4 in C-PCM water, in PySCF, 5 runs (3 to 11 atoms): 16 to 108 s each on 4 vCPUs (AMD EPYC).", "vibrations by B3LYP-D4 in C-PCM water, in PySCF, 5 runs (3 to 11 atoms): 7 to 127 s each on 4 vCPUs (AMD EPYC, Intel Xeon).", "search by a learned potential (OrbMol-v2) plus a model of solvation, 3 runs (3 to 8 atoms): 10 to 93 s each on 4 vCPUs (AMD EPYC)."]}